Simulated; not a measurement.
{"step": "CCHO* → HCO* + C*", "face": "Ir(111)", "about": "Part of a network of reactions for the thermal atomic layer deposition of Ir on itself. The slab was cut from the crystal at rev-vdW-DF2's lattice (a = 3.859 Å), and is 11.1 Å thick, with its lowest 67% of atoms held. In rev-vdW-DF2's tests of this slab with Cl, CO and an adatom, a finer k-mesh than the energies' moved an energy of adsorption by up to 0.02 eV (1.0%), a wider cell (where the site was the same) by 0.05 eV (2.3%), and more held layers by 0.06 eV (2.9%), where the percentages are of those energies' mean size.", "method": "Plane-wave PAW DFT in our DFT code. rev-vdW-DF2 made the structures and vibrations, from starts that learned potentials proposed, and r²SCAN+rVV10, optB88-vdW and RPBE are single points on those structures. optB88-vdW is close kin to rev-vdW-DF2, so their agreement shows little, and RPBE has no dispersion, so it binds large fragments too weakly. A star marks what is adsorbed. Each fragment is alone in its cell on a clean face, where a film that grows is crowded and rough. Energies are electronic, with no zero-point energy unless they say so. The slab is Ir96, with its lowest 64 atoms held, in a cell of 1.03 nm² by 27.5 Å, with a dipole correction. Its k-mesh is 2×2 shifted for structures and 3×3 shifted for energies, which are extrapolated from a Gaussian smearing of 0.2 eV. Each energy had a search for lower electronic states. rev-vdW-DF2's also tested for a magnet, and the other methods have spin only where it found one. Wavenumbers are with the slab held still, so by the reduced mass the stretch of a bond to one of its atoms is too low, by up to about half where that atom is much the lighter. Reactants and products are each at their lowest found, and apart, from runs that aren't among those timed here. Atoms count as bonded within 1.22 times the sum of their covalent radii plus 0.1 Å, and hollows of different stacking aren't told apart.", "search": "The learned potential PET-MAD began 18 scans and 40 guesses with the bonds half made, and refined the lowest, which it also tried at 24 other places. Another learned potential climbed from 32 copies of the lowest tops. DFT tried 2 of the lowest paths, and a lower one may exist. Moves between sites and conformers are taken to be faster than the step. One calculator jumped between all these structures, which is the likely cause of any warning on its trajectory's energy.", "known_errors": ["Against 15 barriers of small molecules on Ru, Rh, Ir and NiAl, derived from measurements (three are those of functionals that match molecular beams, one of them RPBE), the mean absolute error was 0.41 eV (46% of the mean size) in rev-vdW-DF2, 0.50 (55%) in r²SCAN+rVV10, 0.35 (39%) in optB88-vdW and 0.16 (18%) in RPBE. On average rev-vdW-DF2 put the 7 from the gas 0.56 eV (77%) too low, the 5 splittings on the surface 0.29 eV (31%) too low and the 3 recombinations 0.28 eV (22%) too high. In rev-vdW-DF2, 29 differences between them of over 0.2 eV (0.87 on average) were 58% off, and 86% had the right sign. So rev-vdW-DF2 missed our pass mark (0.2 eV and 25%, with differences under 50% off and 85% right in sign). RPBE met it. Trends between faces are barely tested. No measured case had a halogen, a precursor or a large ligand, or was on Mo or a silicide.", "A random 162 steps were searched again on PET-MAD alone, about three times as hard and from another seed. In rev-vdW-DF2 its top was over 0.1 eV lower (about 14% of a typical barrier) in 24, and that much higher in 11. Only 10 of the lower ones were converged saddles that lead to the products, and those were at most 0.5 eV lower.", "As a test of the program alone, VASP made r²SCAN+rVV10 single points on the same structures for 1099 steps of smaller fragments without spin. Its barriers differed from our DFT code's by a mean 0.004 eV (0.6% of their mean size), and by at most 0.03."], "outcome": "The top is a saddle that was converged on DFT's forces, with a negative curvature along its mode. DFT relaxations from its two sides gave the structures before and after it. Those could stop at 0.05 eV/Å, so either may be a shelf and no true minimum.", "top_above_the_reactants_eV": {"rev-vdW-DF2": 0.67, "r²SCAN+rVV10": 0.54, "optB88-vdW": 0.74, "RPBE": 0.99, "range": "0.45 eV, 61% of their mean size (0.20 eV without RPBE)"}, "reaction_energy_eV": {"rev-vdW-DF2": -0.1, "r²SCAN+rVV10": -0.31, "optB88-vdW": -0.05, "RPBE": 0.2, "range": "0.51 eV, 309% of their mean size (0.26 eV without RPBE)", "signs": "differ, but only by RPBE's"}, "rates": {"about": "By transition-state theory, at kT/h over the highest in free energy of the top and the two sides, with no tunnelling, diffusion or count of equivalent paths. Where two fragments meet, a constant is per site, and is to be multiplied by both coverages. The adsorbate's atoms vibrate harmonically on a rigid slab, with imaginary modes and those under 50 cm⁻¹ raised to that, which understates the entropy of what is loosely bound.", "°C": [200, 300, 400], "forward": {"rev-vdW-DF2_zero_point_change_to_the_top_eV": -0.04, "rev-vdW-DF2_prefactor_over_the_top_at_300_°C_per_s": "4.6e+11", "log10_rate_constant_per_s": {"rev-vdW-DF2": [4.9, 6.1, 6.9], "r²SCAN+rVV10": [6.3, 7.2, 7.9], "optB88-vdW": [4.1, 5.4, 6.4], "RPBE": [1.5, 3.3, 4.5], "range": [4.8, 3.9, 3.4], "range_without_RPBE": [2.2, 1.8, 1.5]}}, "backward": {"rev-vdW-DF2_zero_point_change_to_the_top_eV": -0.02, "rev-vdW-DF2_prefactor_over_the_top_at_300_°C_per_s": "3.9e+12", "log10_rate_constant_per_s": {"rev-vdW-DF2": [4.6, 6.0, 7.0], "r²SCAN+rVV10": [3.7, 5.3, 6.4], "optB88-vdW": [4.3, 5.8, 6.8], "RPBE": [4.3, 5.8, 6.8], "range": [0.9, 0.7, 0.6], "range_without_RPBE": [0.9, 0.7, 0.6]}}}, "in_rev-vdW-DF2": {"apart": {"CCHO*": "C to 3 Ir", "HCO*": "C to 1 Ir; O to 1 Ir", "C*": "C to 3 Ir"}, "along_the_path": {"before": {"eV_against_the_top_on_the_structures_mesh": -0.61, "parting_C1–C2_Å": 1.46, "bonded": "C to 3 Ir; C to 1 Ir; O to 1 Ir"}, "top": {"eV_against_the_top_on_the_structures_mesh": 0.0, "parting_C1–C2_Å": 2.0, "bonded": "C to 3 Ir; C to 1 Ir; O to 1 Ir"}, "after": {"eV_against_the_top_on_the_structures_mesh": -0.75, "parting_C1–C2_Å": 3.8, "bonded": "C to 3 Ir; C to 1 Ir; O to 1 Ir"}}, "at_the_top": {"bonds_to_the_slab_Å": {"C1–Ir(s)": [1.93, 1.96, 2.07], "C2–Ir(s)": [2.04], "O4–Ir(s)": [2.15]}, "own_bonds_Å": {"C2–H3": 1.1, "C2–O4": 1.27}, "bader_charge_e": -0.66, "bader_charges_e": {"C1": -0.46, "C2": 0.71, "H3": 0.11, "O4": -1.02}, "work_function_eV": {"clean": 5.75, "with_it": 5.5}, "d_band_centre_of_the_bonded_atoms_when_clean_eV": -2.13, "largest_move_of_a_slab_atom_Å": 0.13, "wavenumbers_cm-1": "302i 224 262 371 404 493 562 616 818 1196 1337 2984", "structure_Å": "C1 0.00 0.00 1.18; C2 1.80 -0.26 2.01; H3 1.63 -0.85 2.92; O4 2.46 0.82 2.10; Ir(s) -1.33 -0.94 0.10; Ir(s) 1.50 -0.96 0.11; Ir(s) 0.03 1.55 0.03; Ir(s) 2.84 1.45 0.09"}}, "run_times": ["a search for a fragment's poses with the learned potential PET-MAD (100 atoms): 760 s on 16 vCPUs (AMD EPYC).", "a search for a step's saddles with the learned potential PET-MAD (100 atoms): 945 s on 16 vCPUs (AMD EPYC).", "rev-vdW-DF2 search for a saddle and its ends in our DFT code, with the learned potential PET-MAD choosing the steps (100 atoms): 1,374 s on 16 vCPUs (AMD EPYC).", "rev-vdW-DF2 relaxation of a slab in our DFT code (96 atoms): 58 s on 16 vCPUs (AMD EPYC).", "rev-vdW-DF2 single point on a slab in our DFT code, with a search for lower electronic states, 3 runs (96 to 100 atoms): 30 to 829 s each on 16 vCPUs (AMD EPYC).", "r²SCAN+rVV10 single point on a slab in our DFT code, with a search for lower electronic states, 2 runs (96 to 100 atoms): 206 to 344 s each on 16 vCPUs (AMD EPYC).", "optB88-vdW single point on a slab in our DFT code, with a search for lower electronic states, 2 runs (96 to 100 atoms): 52 to 121 s each on 16 vCPUs (AMD EPYC).", "RPBE single point on a slab in our DFT code, with a search for lower electronic states, 2 runs (96 to 100 atoms): 39 to 83 s each on 16 vCPUs (AMD EPYC).", "searches for saddles and their ends with a learned potential, and not DFT (100 atoms): 11 s on one shared H100.", "rev-vdW-DF2 force constants of an adsorbate by finite differences in our DFT code (100 atoms): 674 s on 16 vCPUs (AMD EPYC)."]}